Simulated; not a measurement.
{"formula": "Cs4Pu3Si4O17", "space_group": "C2/m", "property": "refractive index and optical absorption", "method": {"name": "r²SCAN by independent particles, moved to HSE06's gap, without excitons, local fields, phonons or spin–orbit coupling", "program": "dft", "known_error": "We have no test on magnets, and in our tests on 54 other crystals with direct gaps over 1.2 eV, it missed the refractive index measured below the gap by 3% on average."}, "notes": ["Spin–orbit coupling, which is left out, splits a partly filled f shell, and may change the gap and this spectrum markedly.", "The onsets share the error of HSE06's gap. We have no test on such magnets, and in our tests on four magnetic dioxides of actinides HSE06 missed the measured gap by 0.3 eV on average.", "Coordinates of k are in the reciprocal axes of the conventional cell.", "The remaining notes are on the crystal's structure and ground state.", "A partly filled 5f shell has several states in r²SCAN, and a calculation can end in one that is up to 0.1 eV per atom above the lowest, with another gap and another ranking of the magnetic orders.", "r²SCAN puts the filled 5f levels of plutonium too high and the empty ones too low, so the real gap may be much wider than r²SCAN's, as it was by 1.5 to 2 eV in our tests of three dioxides.", "r²SCAN can choose the wrong magnetic order, or give one to a crystal that really has none."], "caution": "Some of these results are doubtful; see the notes after them.", "structure": {"cell": {"a": 11.607, "b": 7.524, "c": 11.798, "beta": 107.73}, "sites": [["Cs", "4i", 0.3204, 0, 0.4833], ["Cs", "4i", 0.3508, 0, 0.0798], ["Pu", "2a", 0, 0, 0], ["Pu", "4i", 0.0491, 0, 0.6872], ["Si", "8j", 0.1615, 0.293, 0.2333], ["O", "2c", 0, 0, 0.5], ["O", "4i", 0.0914, 0, 0.8764], ["O", "4i", 0.386, 0, 0.786], ["O", "8j", 0.0935, 0.1993, 0.3194], ["O", "8j", 0.1246, 0.2022, 0.1021], ["O", "8j", 0.193, 0.2044, 0.7032]], "relaxed_in": "r²SCAN", "starting_structure": "a guess, made by putting other elements into another crystal's structure, and relaxing or resizing it with learned potentials"}, "values": {"refractive_index_at_long_wavelengths": 2.17, "electronic_permittivity": 4.95, "refractive_index_at_589_nm": 1.62, "refractive_index_at_589_nm_by_polarisation": {"at 4° from c": 1.17, "at 8° from b": 1.8, "nearly perpendicular to the bc plane": 1.87}, "birefringence_at_long_wavelengths": 1.096, "birefringence_at_589_nm": 0.698, "abbe_number": null, "onset_of_direct_absorption_at_1_per_μm_eV": 1.23, "onset_above_band_gap_eV": 0.01, "onset_of_direct_absorption_at_10_per_μm_eV": 1.23, "direct_absorption_at_589_nm_per_μm": 4.6, "efficiency_of_an_ideal_solar_cell_0.5_μm_thick_by_direct_absorption_percent": 32.2}, "ground_state": {"method": "r²SCAN", "program": "dft", "energy_above_hull_meV_per_atom": 18, "magnetic_order": "ferromagnetic", "kind_of_order_is_decided_in_this_method": false}, "notes_on_the_results": {"notes": ["Every transition is moved up by 0.84 eV, which makes the least direct gap 1.23 eV, as in HSE06. That is also its band gap, to within 0.02 eV.", "The transition across r²SCAN's least direct gap, at the zone-boundary point k = (0.5, 0.5, 0), is weak: its Kane energy 2|p|²/m is 0.31 eV, as a mean over polarisations. No transition at that point up to 3.0 eV higher has a mean Kane energy of 1 eV. But absorption is strong just above that gap, so the transition across the least direct gap doesn't describe the edge.", "Some polarisation reaches 1 per μm at 1.23 eV, and at 2.02 eV all of them do, a spread of 0.79 eV. The first polarisation lies at 4° from c and the last at 11° from b, 87° apart.", "Up to 8 eV, the mean ε₂, smoothed by 0.1 eV, has 5 peaks, of which the lowest in energy and the most prominent are 8.8 at 1.3 eV, 1.3 at 2.7 eV, 1.8 at 5.7 eV and 1.8 at 7.5 eV.", "Light of 589 nm lies above the direct gap, so the index there is the real part of a complex one, which we haven't tested and which can change fast with the wavelength. The mean index rises by 0.0837 from 656 to 486 nm, for an Abbe number of 7.4, which doesn't count, since the crystal absorbs at or near those wavelengths.", "The mean indices, the absorption, its onsets and the efficiency are from n and k averaged over the three principal polarisations, whose permittivities are the eigenvalues of the complex tensor. The electronic permittivity is the mean of those eigenvalues in the static limit, and so needn't be the mean index squared. At 589 nm the three polarisations have indices of 1.17, 1.81 and 1.87, and coefficients 4πk/λ of 12, 0.35 and 1.0 per μm. The onsets that are given for single polarisations are for linear ones, which needn't be these. Where the polarisations differ much, a real film or powder can be far from their mean, depending on its grains' size and orientation.", "Sunlight (AM1.5G) offers 38.9 mA/cm² above the band gap of 1.22 eV, of which a film 500 nm thick on a mirror, with no reflection at its front, absorbs 37.7. With only the radiative loss of a perfect absorber with that gap, a film's efficiency would be 32.2%. That is as uncertain as the absorption near the edge.", "The shift exceeds the gap that it corrects, so the strength of the absorption near the edge is uncertain. Where that absorption is strong, the index is uncertain too, even at long wavelengths. In a magnet one shift for all transitions is crude, and those within an ion's own shell, which colour many such crystals, are missing. Its magnetic order, with its orbitals, has less symmetry than the given structure, and so adds to any difference between polarisations. Domains, or warmth, would average that part out. With Pu, spin–orbit coupling could lower the edge by anything from almost nothing to about 1.2 eV, and no value from this spectrum is corrected for that. If p, d or f levels of Pu form a band edge, spin–orbit coupling mixes them, which can brighten a weak or forbidden transition, though not one that parity forbids, and can shrink the spread between polarisations. r²SCAN misplaces the f levels of Pu, so the transitions from or to them are unreliable.", "The remaining notes are on the crystal's structure and ground state.", "The ground state's moments on plutonium are the spins alone, without the orbital moments that spin–orbit coupling brings. The real moments on plutonium, and their order, may be quite different, or they may vanish.", "The magnetic order is undecided, since an order that lay near or below parallel spins in rougher runs has no final run on this structure.", "A distortion to a lower symmetry shifts atoms by up to 0.03 Å, which is averaged out in the structure that is given."]}, "run_times": {"this_property": ["HSE06 single point with band energies (28 atoms, 18 k-points, bands at 11 k-points, spin-polarised): 1.7 h on 16 vCPUs (Intel Xeon).", "PBEsol+U single point, with its SCF unconverged (28 atoms, 8 k-points, spin-polarised): 53 s on 4 vCPUs (AMD EPYC).", "PBEsol+U single point, 2 runs (28 atoms, 8 k-points, spin-polarised): 4.1 to 7.8 min each on 4 vCPUs (Intel Xeon).", "PBEsol+U search for the lowest filling of the orbitals (28 atoms, 8 k-points, spin-polarised, light settings): 13 min on 4 vCPUs (Intel Xeon).", "HSE06 single point with band energies, with its SCF unconverged, 2 runs (28 atoms, 18 k-points, bands at 11 k-points, spin-polarised): 5.3 to 11 min each on 16 vCPUs (Intel Xeon).", "r²SCAN single point with independent-particle optics (28 atoms, 90 k-points, 134 empty bands, k·p interpolation between the k-points, spin-polarised): 65 min on 16 vCPUs (Intel Xeon).", "r²SCAN single point with independent-particle optics (28 atoms, 90 k-points, 1 k-point for the optics, 70 empty bands, spin-polarised): 3.0 min on 32 vCPUs (AMD EPYC).", "Together these used 53 vCPU-hours."]}}